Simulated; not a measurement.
{"formula": "CsBaCuF6", "space_group": "C2/m", "property": "orbital make-up of the electronic states", "method": {"name": "r²SCAN, with Löwdin's projections of the states", "program": "our DFT code", "known_error": "In our tests on 61 crystals, our DFT code and VASP agreed within 0.05 eV on a centre and 1 point on a share nine times in ten, but another choice of orbitals often changes a share by 10 to 60% of itself, and typically moves a centre by 0.1 eV, or by 0.3 for an early metal's d and 0.7 for a metal's p."}, "notes": ["Our DFT code projects the states on free atoms' orbitals, made orthogonal by Löwdin's method, and our own script averages over energy, so counts and shares are approximate.", "A shell's centre is the mean energy of the middle 80% of its filled states, over all its element's atoms, and its marks are the means around their 10% and 90% points. Its count includes its share of the bonds, so a formally empty shell has one too.", "What a shell has below the lowest energy that is counted, as in the 2s bands of N, O and F, is left out, so its count can be short.", "Energies are from the valence-band top, and states are counted down to −12 eV, or −17 for Cs 5p and Ba 5p. A shell may have gaps between its marks, so its centre is a mean and needn't be a level. Weight in a distant band can pull a mark far out, and the centre too.", "The shares of the highest filled and the lowest empty state are means over any states that are degenerate with them. Those within 0.3 eV can differ, since a flatter band nearby can outweigh that state.", "The rest of the states lies in shells that aren't named, such as most elements' outer s, or in no orbital, as between the atoms. Most metals' empty p shells aren't projected on, so their neighbours' counts and shares take in part of that weight.", "The empty d shell of Ba is projected on for the shares, and not for the counts.", "The empty d shell of Cs isn't projected on, so the other atoms' shares take in part of that weight.", "The d shell of Ba is wide enough to take in part of the neighbours' states, so its weight in the filled states can be too high.", "These states are calculated without spin–orbit coupling, which would split Ba 5p and Cs 5p.", "The remaining notes are on the crystal's structure and ground state.", "r²SCAN can choose the wrong magnetic order, or give one to a crystal that really has none."], "caution": "The crystal's structure or ground state is in some doubt; see the notes after the results.", "structure": {"cell": {"a": 12.484, "b": 8.324, "c": 7.999, "beta": 125.43}, "sites": [["Cs", "4i", 0.3384, 0, 0.5555], ["Ba", "4e", 0.25, 0.25, 0], ["Cu", "2a", 0, 0, 0], ["Cu", "2c", 0, 0, 0.5], ["F", "4i", 0.0706, 0, 0.8428], ["F", "4i", 0.3809, 0, 0.1772], ["F", "8j", 0.1224, 0.1502, 0.592], ["F", "8j", 0.1231, 0.1635, 0.1656]], "relaxed_in": "r²SCAN", "starting_structure": "a calculated one from the Alexandria database"}, "values": {"filled_shells": {"Cs 5p": {"electrons_per_atom": 6.0, "centre_eV": -4.79, "lower_mark_eV": -5.2, "upper_mark_eV": -3.7}, "Ba 5p": {"electrons_per_atom": 5.9, "centre_eV": -8.96, "lower_mark_eV": -9.1, "upper_mark_eV": -7.5}, "Cu 3d": {"electrons_per_atom": 8.8, "centre_eV": -2.86, "lower_mark_eV": -5.2, "upper_mark_eV": -0.6}, "F 2p": {"electrons_per_atom": 5.7, "centre_eV": -1.9, "lower_mark_eV": -4.4, "upper_mark_eV": -0.6}}, "shares_within_0.3_eV_of_the_valence_band_top_percent": {"F 2p": 64, "Cu 3d": 33, "the rest": 3}, "shares_within_0.3_eV_of_the_conduction_band_bottom_percent": {"F 2p": 49, "Cu 3d": 47, "the rest": 3}, "shares_of_the_highest_filled_state_percent": {"F 2p": 56, "Cu 3d": 41, "the rest": 2}, "shares_of_the_lowest_empty_state_percent": {"F 2p": 48, "Cu 3d": 48, "Ba 5d": 1, "the rest": 3}}, "ground_state": {"method": "r²SCAN", "program": "our DFT code", "energy_above_hull_meV_per_atom": 49, "magnetic_order": "antiferromagnetic", "kind_of_order_is_decided_in_this_method": false}, "notes_on_the_results": {"notes": ["The highest energy at which Cs 5p holds most of the states is −4.60 eV, with no empty range between that and the next filled states. The highest energy at which Ba 5p holds most of the states is −8.65 eV, and the next band begins 3.00 eV above that.", "The remaining notes are on the crystal's structure and ground state.", "The magnetic order is undecided, since the lowest states are too close to rank with confidence. The spins lie 7.5 Å or more apart and hardly couple, so they would be paramagnetic at all but the lowest temperatures.", "The gap depends on the order: in r²SCAN and on the same k-points, another state, with a net moment of 1.0 μB per formula unit, has a gap that is 0.13 eV narrower.", "Without a U, the gap in r²SCAN of a compound with moments on an open d shell can be several times too narrow."]}, "run_times": {"this_property": ["Our DFT code, r²SCAN single point with density of states, 2 runs (36 atoms, 48 k-points, 320-point k-mesh for the density of states, spin-polarised): 3.2 to 4.0 min each on 16 vCPUs (Intel Xeon).", "Of these, the runs added for the analysis of the shells (methods run: r²SCAN) used 64 vCPU-minutes.", "Of these, the runs added for the analysis of the band edges (methods run: r²SCAN) used 51 vCPU-minutes.", "A calculation may also rest on runs that weren't added for it."]}}